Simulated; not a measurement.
{"formula": "ScPd2Al2", "space_group": "C2/m", "property": "electric field gradients and quadrupole couplings", "method": {"name": "r²SCAN", "program": "our DFT code", "known_error": "In our tests on 74 crystals, 83 quadrupole couplings of various elements lay typically 10% from the measured ones, and within 25% four times in five, though small ones can be far off."}, "notes": ["The gradients are for atoms at rest. Vzz is the tensor's principal value of largest size. A coupling is the size of eQVzz/h, for the isotope's tabulated quadrupole moment Q (Stone, IAEA, INDC(NDS)-0833, 2021).", "The gradient at Pd is what is left of large parts that cancel. In our repeats of gradients over 0.3 × 10²¹ V/m² that passed our other checks, our DFT code's and VASP's sizes differed by over a quarter at 3 of 36 sites of Pd and 12 of 55 of Pt."], "caution": "Some of these results are doubtful; see the notes after them.", "structure": {"cell": {"a": 8.026, "b": 4.566, "c": 4.768, "beta": 105.87}, "sites": [["Sc", "2a", 0, 0, 0], ["Pd", "4i", 0.3769, 0, 0.2132], ["Al", "4i", 0.275, 0, 0.6656]], "relaxed_in": "r²SCAN", "starting_structure": "a calculated one from the Alexandria database"}, "values": {"sites": {"Sc": {"Vzz_1e21_V_per_m2": 6.03, "asymmetry": 0.14, "isotope": "45Sc", "quadrupole_coupling_size_MHz": 32.1, "highest_NQR_line_MHz": 6.87}, "Pd": {"Vzz_1e21_V_per_m2": -3.42, "asymmetry": 0.87, "isotope": "105Pd", "quadrupole_coupling_size_MHz": 54.6, "highest_NQR_line_MHz": 14.8}, "Al": {"Vzz_1e21_V_per_m2": -1.86, "asymmetry": 0.4, "Vzz_axis": "at 12° to its shortest bond (to Pd)", "isotope": "27Al", "quadrupole_coupling_size_MHz": 6.58, "highest_NQR_line_MHz": 1.92}}}, "ground_state": {"method": "r²SCAN", "program": "our DFT code", "energy_above_hull_meV_per_atom": 91, "magnetic_order": "none"}, "notes_on_the_results": {"notes": ["By Löwdin's projections, Al's p orbital along the axis of Vzz holds 0.86 electrons, and the two across it 0.79 each on average. These counts move charge from anions to cations, so they compare only between sites with like neighbours, and to about 0.03 electron. In our tests an imbalance of under 0.2 electron followed the gradient poorly.", "At Sc and Pd, a coarser mesh of k-points may change the gradient by up to a quarter, or by 0.04 × 10²¹ V/m² where it is small.", "Where the asymmetry is near 1, Vzz's sign and axis say little."]}, "run_times": {"this_property": ["Our DFT code, r²SCAN single point with electric field gradients, 2 runs (5 atoms): 10 s (2,156 k-points) and 22 s (4,860 k-points) on 16 vCPUs (AMD EPYC).", "Our DFT code, r²SCAN single point (5 atoms, 1,089 k-points): 14 s on 4 vCPUs (AMD EPYC).", "Together these used 9.5 vCPU-minutes."]}}